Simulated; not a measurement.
{"formula": "Cu2CoSiS4", "space_group": "I-42m", "property": "surface energy and band edges", "of": {"face": "(1 0 1)", "termination": "half a plane of Co, with S at 0.66 Å beneath it as cut"}, "method": {"name": "r²SCAN on a slab, with HSE06 for the band edges that are marked so", "program": "dft", "known_error": "Magnets with a gap are untested, and on ten faces of other crystals ionisation energies were on average 0.8 eV too low in r²SCAN and 0.4 eV off in HSE06, and up to 1.7 and 1.1 too low."}, "notes": ["The slab was started in the crystal's magnetic order, and no other was tried at the face.", "The moments are sizes, for each element's outermost atoms, however deep those lie. Each is within a sphere whose radius is about 0.4 of its atom's shortest bond, so a change in that bond at the face changes the value by that alone.", "The cut leaves half of one plane on each side, and a face that ends in a whole plane can have very different values.", "The cut breaks 6.6 Co–S (2.31 Å) and 6.6 Cu–S (2.27 Å) bonds per nm², for the two new faces together.", "The slab's atoms weren't shaken in DFT, so any distortion that orders the orbitals at the face may have been missed. In our tests with a U on six faces whose ions have a choice of orbitals, shaking lowered two surface energies, by 12 and 23%.", "The slab is bare and stoichiometric. A learned potential (PET-OMat) chose its cut and starting positions, from which r²SCAN relaxed it, with its middle held. A reconstruction may have been missed.", "The remaining notes are on the crystal's structure and ground state.", "r²SCAN can choose the wrong magnetic order, or give one to a crystal that really has none."], "caution": "Some of these results are doubtful; see the notes after them.", "values": {"surface_energy_J_per_m2": 0.72, "ionisation_energy_eV": 5.71, "electron_affinity_eV": 5.16, "ionisation_energy_hse06_eV": 6.51, "electron_affinity_hse06_eV": 4.54, "gap_at_face_eV": 0.55, "tensile_surface_stress_averaged_over_directions_N_per_m": -0.7, "outer_atoms_move_out_from_slab_middle_A": {"Co": -2.03}, "moment_within_spheres_of_topmost_atoms_μB": {"Co": 2.02}, "their_moment_within_spheres_in_the_crystal_μB": {"Co": 2.28}}, "structure": {"cell": {"a": 5.195, "c": 10.42}, "sites": [["Cu", "4d", 0, 0.5, 0.25], ["Co", "2a", 0, 0, 0], ["Si", "2b", 0, 0, 0.5], ["S", "8i", 0.2376, 0.2376, 0.3785]], "relaxed_in": "r²SCAN", "starting_structure": "a measured one from the Crystallography Open Database", "slab": {"atoms": 96, "thickness_A": 27.9, "surface_cell": {"a": 5.2, "b": 11.64, "gamma": 90.0}}}, "ground_state": {"method": "r²SCAN", "program": "dft", "energy_above_hull_meV_per_atom": 0, "magnetic_order": "antiferromagnetic"}, "notes_on_the_results": {"notes": ["Relaxing forms new Cu–Co bonds of 2.52 Å.", "It moves Co atoms by up to 2.3 Å, so the values are of a face that has rearranged, and may no longer end as it was cut.", "The remaining notes are on the crystal's structure and ground state.", "Without a U, the gap in r²SCAN of a compound with moments on an open d shell can be several times too narrow."]}, "run_times": {"this_property": ["The learned potential PET-OMat, first guess at the structure, which DFT may not use (16 atoms): 10 s on 4 vCPUs (AMD EPYC).", "The learned potential PET-OMat, screening and relaxations of candidate slabs, 4 runs: from 55 s (at most 96 atoms, 1 face) to 5.5 min (at most 96 atoms, 12 faces) on 16 vCPUs (AMD EPYC), summing to 9.8 min.", "r²SCAN relaxation in a fixed cell, 7 runs (spin-polarised, cell with vacuum): from 41 s (32 atoms, 15 k-points, 5 steps) to 6.7 min (80 atoms, 18 k-points, 6 steps) on 16 vCPUs (AMD EPYC), summing to 20 min.", "r²SCAN single point, 15 runs (spin-polarised): from 21 s (16 atoms, 126 k-points) to 12 min (80 atoms, 45 k-points, cell with vacuum) on 16 vCPUs (AMD EPYC), summing to 46 min.", "r²SCAN single point with band energies, 4 runs (spin-polarised): from 12 s (16 atoms, 81 k-points, bands at 1 k-point) to 14 min (80 atoms, 45 k-points, bands at 17 k-points, cell with vacuum) on 16 vCPUs (AMD EPYC), summing to 25 min.", "r²SCAN single point with band energies (16 atoms, 30 k-points, bands at 1 k-point, spin-polarised): 21 s on 4 vCPUs (AMD EPYC).", "HSE06 single point with band energies (16 atoms, 30 k-points, bands at 5 k-points, spin-polarised): 40 s on 16 vCPUs (AMD EPYC).", "HSE06 single point, 2 runs (8 k-points, spin-polarised, cell with vacuum): 4.4 min (32 atoms) and 10 min (48 atoms) on 16 vCPUs (AMD EPYC).", "HSE06 single point (64 atoms, 8 k-points, spin-polarised, cell with vacuum): 8.8 min on 32 vCPUs (AMD EPYC).", "Together these used 35 vCPU-hours.", "These runs were for 3 cuts of its faces together."]}}